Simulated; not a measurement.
{"film": "amorphous In–Ga–Zn oxide (In:Ga:Zn = 1:1:2)", "defect": "none", "method": "Plane-wave PAW DFT in VASP 6.6.1, with the potentials In_d, Ga_d_GW, Zn, O and H, at 450 eV, in a periodic amorphous cell of about 72 metal atoms, made self-consistent at the one k-point (¼, ¼, ¼). Each run begins with a rough one in PBEsol, which in a charged cell gives a BRMIX warning, as it starts from neutral atoms. Every run is a single point at a structure that r²SCAN relaxed in our DFT code, in a cell that a learned potential had quenched. The O K edge is the absorption of X-rays by one O's 1s electron, in the dipole approximation, as the mean of three polarisations. The cell is made self-consistent, without spin, with a whole 1s electron or half of one taken from that O and from the cell, in the meta-GGA r²SCAN or LAK. With that density held, the empty levels are found at four special k-points. A line's energy is its level, plus the cost in total energy of the whole hole in the same functional, plus one constant for each method, which puts crystalline ZnO's highest peak at 537.6 eV, the median of seven published spectra, which span 1.1 eV. Lines are Gaussians, 1 eV wide at half height, and there are no vibrations or excitations of a second electron. Everything is for 528 to 548 eV. The edge is where the cross-section first reaches 0.25 Mb, the mean energy is weighted by it, and a peak is a maximum that stands out by 3% of the highest. An initial-state shift is the depth of r²SCAN's 1s level with no hole, less the mean in the perfect cell. The O were drawn at random. In, Ga and Zn count as bonded to O within 2.65, 2.35 and 2.5 Å, and to H within 2.45, 2.2 and 2.25, and H to O within 1.3.", "film's_making": "The film is modelled by 8 cubic, periodic and stoichiometric cells of 162 atoms, with no surface and no hydrogen of their own. A learned potential cooled each from a melt, at 30 K/ps from 1,900 to 700 K, at no pressure. Most compositions were cooled more slowly, but those like this one then tend to crystallise. r²SCAN relaxed the cells to zero pressure, though a cube keeps a shear stress of about 1 GPa, and aged them: it put a vacancy (neutral, and +2) or a proton at each O, or a hydride beside each metal atom, relaxed, undid that and relaxed again, and kept any form that was over 0.04 eV lower with no O–O or metal–metal bond. A wider search can still find lower ones. A sputtered or ALD film isn't made so, and its structure may differ.", "known_errors": "At three sites in r²SCAN with a whole hole, a 3×3×3 mesh in place of the four k-points changed the cross-section by 1% on average, and moved the edge and peaks by at most 0.1 eV, though a faint peak can come or go. No larger cell was tried, and no second code has repeated a spectrum.", "lab_check": "Six measured peaks of crystalline β-Ga₂O₃, In₂O₃ and Mg(OH)₂ were compared with our nearest ones. On the scale that we had fixed beforehand, from the highest peaks of ZnO and MgO, r²SCAN's with a whole hole were 1.0 eV off on average, or 30% of the peaks' spacing, which misses our bar of 15%. That matched different peaks of MgO, so after seeing the spectra we set the scale here on ZnO alone. On it the miss is 0.5 eV (15%) with a whole hole in either functional, which is no fresh test. Half a hole does as well on the oxides, but gives no separate first peak in the hydroxide. The heights weren't checked, and we found no measured spectrum of a film like these or of a defect.", "series": "O K edges: perfect cells of amorphous In–Ga–Zn oxide (In:Ga:Zn = 1:1:2)", "cell": {"name": "cell 8", "atoms": "In18 Ga18 Zn36 O90", "side_Å": 12.73, "film's_density_g/cm³": 5.67}, "atoms": [{"O": "atom 99", "neighbours_(and_how_many_O_each_metal_has)": "Zn at 1.89 Å (4 O), In at 2.12 Å (6 O), In at 2.13 Å (6 O)", "initial-state_shift_in_r²SCAN_eV": -0.94, "cross-section_in_Mb_at_every_0.5_eV_from_528_eV": {"r²SCAN, whole hole": "0.00 0.00 0.00 0.01 0.04 0.10 0.23 0.43 0.63 0.73 0.67 0.57 0.55 0.62 0.63 0.61 0.66 0.74 0.79 0.79 0.76 0.69 0.64 0.63 0.60 0.54 0.43 0.34 0.31 0.33 0.35 0.40 0.47 0.47 0.42 0.40 0.40 0.40 0.39 0.38 0.36"}, "peaks_in_eV_(and_Mb)": {"r²SCAN, whole hole": "532.5 (0.73), 537.1 (0.79), 544.2 (0.48)", "r²SCAN, half a hole": "532.6 (0.76), 537.7 (0.90), 539.8 (0.84), 544.0 (0.55)", "LAK, whole hole": "532.4 (0.72), 534.7 (0.63), 537.1 (0.77), 544.2 (0.48)"}, "edge_eV": {"r²SCAN, whole hole": 531.05, "r²SCAN, half a hole": 530.83, "LAK, whole hole": 530.99}, "mean_energy_eV": {"r²SCAN, whole hole": 538.58, "r²SCAN, half a hole": 538.67, "LAK, whole hole": 538.54}}, {"O": "atom 148", "neighbours_(and_how_many_O_each_metal_has)": "Zn at 1.91 Å (4 O), Zn at 2.02 Å (4 O), Zn at 2.03 Å (4 O), In at 2.19 Å (5 O)", "initial-state_shift_in_r²SCAN_eV": 0.52, "cross-section_in_Mb_at_every_0.5_eV_from_528_eV": {"r²SCAN, whole hole": "0.00 0.00 0.00 0.00 0.00 0.00 0.01 0.04 0.13 0.39 0.76 0.98 0.99 0.87 0.87 1.04 1.06 0.96 0.88 0.80 0.84 0.85 0.70 0.50 0.41 0.38 0.34 0.34 0.35 0.34 0.33 0.35 0.35 0.31 0.29 0.31 0.35 0.37 0.35 0.34 0.35"}, "peaks_in_eV_(and_Mb)": {"r²SCAN, whole hole": "533.8 (1.01), 535.8 (1.08), 538.3 (0.87)", "r²SCAN, half a hole": "533.7 (0.90), 538.1 (1.19), 543.4 (0.45), 546.1 (0.42)", "LAK, whole hole": "533.7 (0.97), 535.7 (1.04), 538.2 (0.82)"}, "edge_eV": {"r²SCAN, whole hole": 532.28, "r²SCAN, half a hole": 532.05, "LAK, whole hole": 532.19}, "mean_energy_eV": {"r²SCAN, whole hole": 538.35, "r²SCAN, half a hole": 538.59, "LAK, whole hole": 538.3}}, {"O": "atom 74", "neighbours_(and_how_many_O_each_metal_has)": "Zn at 1.90 Å (4 O), Zn at 2.04 Å (4 O), In at 2.14 Å (5 O), In at 2.39 Å (6 O)", "initial-state_shift_in_r²SCAN_eV": 0.05, "cross-section_in_Mb_at_every_0.5_eV_from_528_eV": {"r²SCAN, whole hole": "0.00 0.00 0.00 0.00 0.00 0.01 0.05 0.17 0.46 0.78 0.94 1.00 0.98 0.86 0.77 0.75 0.66 0.63 0.67 0.63 0.54 0.53 0.59 0.64 0.61 0.49 0.43 0.46 0.47 0.41 0.36 0.35 0.36 0.37 0.36 0.34 0.32 0.33 0.36 0.43 0.48"}, "peaks_in_eV_(and_Mb)": {"r²SCAN, whole hole": "533.6 (1.00), 537.0 (0.67), 539.6 (0.64), 541.8 (0.47)", "r²SCAN, half a hole": "533.7 (1.08), 535.1 (0.95), 536.9 (0.89), 539.5 (0.78), 541.4 (0.62)", "LAK, whole hole": "533.5 (0.98), 537.0 (0.64), 539.6 (0.61), 541.8 (0.45)"}, "edge_eV": {"r²SCAN, whole hole": 531.68, "r²SCAN, half a hole": 531.5, "LAK, whole hole": 531.58}, "mean_energy_eV": {"r²SCAN, whole hole": 538.41, "r²SCAN, half a hole": 538.55, "LAK, whole hole": 538.35}}, {"O": "atom 129", "neighbours_(and_how_many_O_each_metal_has)": "Ga at 1.90 Å (4 O), Zn at 1.94 Å (4 O), Ga at 2.06 Å (5 O), In at 2.41 Å (5 O)", "initial-state_shift_in_r²SCAN_eV": 0.14, "cross-section_in_Mb_at_every_0.5_eV_from_528_eV": {"r²SCAN, whole hole": "0.00 0.00 0.00 0.00 0.00 0.00 0.01 0.04 0.12 0.27 0.48 0.70 0.88 1.01 1.14 1.26 1.16 0.94 0.83 0.83 0.86 0.81 0.72 0.63 0.55 0.48 0.42 0.37 0.35 0.33 0.30 0.28 0.30 0.32 0.33 0.34 0.32 0.28 0.29 0.32 0.36"}, "peaks_in_eV_(and_Mb)": {"r²SCAN, whole hole": "535.5 (1.26), 538.0 (0.86), 545.4 (0.34)", "r²SCAN, half a hole": "535.7 (1.21), 537.7 (1.17), 544.9 (0.42)", "LAK, whole hole": "535.6 (1.22), 537.9 (0.83), 545.4 (0.34)"}, "edge_eV": {"r²SCAN, whole hole": 532.44, "r²SCAN, half a hole": 532.35, "LAK, whole hole": 532.4}, "mean_energy_eV": {"r²SCAN, whole hole": 538.41, "r²SCAN, half a hole": 538.74, "LAK, whole hole": 538.4}}, {"O": "atom 121", "neighbours_(and_how_many_O_each_metal_has)": "Zn at 1.89 Å (4 O), Zn at 1.91 Å (4 O), In at 2.13 Å (6 O)", "initial-state_shift_in_r²SCAN_eV": -0.56, "cross-section_in_Mb_at_every_0.5_eV_from_528_eV": {"r²SCAN, whole hole": "0.00 0.00 0.00 0.00 0.01 0.03 0.08 0.17 0.31 0.52 0.79 0.96 0.94 0.79 0.72 0.71 0.76 0.89 1.02 0.96 0.84 0.71 0.57 0.47 0.42 0.41 0.39 0.36 0.33 0.31 0.28 0.27 0.27 0.28 0.29 0.32 0.32 0.32 0.36 0.42 0.43"}, "peaks_in_eV_(and_Mb)": {"r²SCAN, whole hole": "533.7 (0.98), 537.1 (1.02)", "r²SCAN, half a hole": "533.7 (0.93), 537.4 (1.28)", "LAK, whole hole": "533.6 (0.98), 537.0 (0.98)"}, "edge_eV": {"r²SCAN, whole hole": 531.82, "r²SCAN, half a hole": 531.77, "LAK, whole hole": 531.78}, "mean_energy_eV": {"r²SCAN, whole hole": 538.26, "r²SCAN, half a hole": 538.44, "LAK, whole hole": 538.22}}, {"O": "atom 127", "neighbours_(and_how_many_O_each_metal_has)": "Ga at 1.86 Å (4 O), In at 2.07 Å (6 O), In at 2.09 Å (5 O)", "initial-state_shift_in_r²SCAN_eV": 0.07, "cross-section_in_Mb_at_every_0.5_eV_from_528_eV": {"r²SCAN, whole hole": "0.00 0.00 0.00 0.00 0.00 0.00 0.03 0.11 0.32 0.58 0.76 0.97 1.11 1.02 0.77 0.62 0.58 0.52 0.49 0.57 0.66 0.76 0.78 0.66 0.57 0.54 0.55 0.58 0.58 0.46 0.37 0.35 0.35 0.33 0.31 0.33 0.35 0.36 0.36 0.36 0.36"}, "peaks_in_eV_(and_Mb)": {"r²SCAN, whole hole": "534.0 (1.11), 538.8 (0.79), 541.7 (0.59)", "r²SCAN, half a hole": "534.2 (1.22), 538.7 (0.88), 541.5 (0.79)", "LAK, whole hole": "534.1 (1.11), 538.8 (0.76), 541.8 (0.56)"}, "edge_eV": {"r²SCAN, whole hole": 531.87, "r²SCAN, half a hole": 531.78, "LAK, whole hole": 531.84}, "mean_energy_eV": {"r²SCAN, whole hole": 538.6, "r²SCAN, half a hole": 538.83, "LAK, whole hole": 538.58}}, {"O": "atom 141", "neighbours_(and_how_many_O_each_metal_has)": "Zn at 1.97 Å (4 O), Zn at 2.03 Å (4 O), In at 2.08 Å (5 O), In at 2.15 Å (5 O)", "initial-state_shift_in_r²SCAN_eV": 0.0, "cross-section_in_Mb_at_every_0.5_eV_from_528_eV": {"r²SCAN, whole hole": "0.00 0.00 0.00 0.00 0.00 0.02 0.07 0.18 0.39 0.61 0.73 0.75 0.75 0.78 0.77 0.77 0.69 0.59 0.59 0.73 0.88 0.98 0.92 0.78 0.62 0.51 0.43 0.36 0.35 0.41 0.45 0.41 0.36 0.35 0.33 0.32 0.33 0.33 0.34 0.36 0.37"}, "peaks_in_eV_(and_Mb)": {"r²SCAN, whole hole": "534.5 (0.78), 538.6 (0.98), 543.0 (0.45)", "r²SCAN, half a hole": "535.1 (0.88), 538.5 (1.16), 542.6 (0.57)", "LAK, whole hole": "534.4 (0.78), 538.5 (0.91), 543.0 (0.43)"}, "edge_eV": {"r²SCAN, whole hole": 531.68, "r²SCAN, half a hole": 531.47, "LAK, whole hole": 531.61}, "mean_energy_eV": {"r²SCAN, whole hole": 538.59, "r²SCAN, half a hole": 538.79, "LAK, whole hole": 538.54}}, {"O": "atom 78", "neighbours_(and_how_many_O_each_metal_has)": "Zn at 1.96 Å (4 O), In at 2.03 Å (4 O), In at 2.07 Å (5 O)", "initial-state_shift_in_r²SCAN_eV": -0.26, "cross-section_in_Mb_at_every_0.5_eV_from_528_eV": {"r²SCAN, whole hole": "0.00 0.00 0.00 0.01 0.06 0.19 0.30 0.43 0.64 0.78 0.74 0.62 0.59 0.58 0.58 0.57 0.50 0.53 0.69 0.80 0.85 0.85 0.80 0.75 0.67 0.57 0.48 0.39 0.33 0.32 0.32 0.31 0.30 0.32 0.36 0.36 0.31 0.29 0.32 0.38 0.44"}, "peaks_in_eV_(and_Mb)": {"r²SCAN, whole hole": "532.6 (0.79), 538.2 (0.86), 545.3 (0.37)", "r²SCAN, half a hole": "532.7 (0.84), 538.0 (0.97), 544.8 (0.43)", "LAK, whole hole": "532.6 (0.76), 538.2 (0.82), 545.2 (0.35)"}, "edge_eV": {"r²SCAN, whole hole": 530.75, "r²SCAN, half a hole": 530.73, "LAK, whole hole": 530.72}, "mean_energy_eV": {"r²SCAN, whole hole": 538.28, "r²SCAN, half a hole": 538.42, "LAK, whole hole": 538.25}}], "mean_spectrum_of_those_atoms": {"cross-section_in_Mb_at_every_0.5_eV_from_528_eV": {"r²SCAN, whole hole": "0.00 0.00 0.00 0.00 0.01 0.04 0.10 0.19 0.37 0.58 0.73 0.82 0.85 0.81 0.78 0.79 0.76 0.73 0.74 0.76 0.78 0.77 0.71 0.63 0.56 0.49 0.43 0.40 0.38 0.36 0.35 0.34 0.34 0.34 0.34 0.34 0.34 0.34 0.35 0.37 0.39", "r²SCAN, half a hole": "0.00 0.00 0.00 0.01 0.03 0.07 0.14 0.25 0.41 0.58 0.71 0.80 0.85 0.83 0.84 0.84 0.81 0.83 0.90 0.96 0.98 0.95 0.89 0.81 0.73 0.64 0.58 0.54 0.49 0.45 0.42 0.41 0.41 0.40 0.40 0.39 0.38 0.38 0.40 0.42 0.43", "LAK, whole hole": "0.00 0.00 0.00 0.00 0.02 0.05 0.11 0.21 0.39 0.59 0.73 0.81 0.83 0.79 0.76 0.77 0.73 0.70 0.72 0.74 0.75 0.73 0.68 0.60 0.53 0.47 0.42 0.38 0.37 0.36 0.34 0.33 0.34 0.34 0.33 0.33 0.33 0.33 0.34 0.37 0.39"}, "peaks_in_eV_(and_Mb)": {"r²SCAN, whole hole": "534.0 (0.85), 538.2 (0.78)", "r²SCAN, half a hole": "535.2 (0.85), 537.9 (0.98)", "LAK, whole hole": "533.9 (0.83), 537.9 (0.75)"}, "edge_eV": {"r²SCAN, whole hole": 531.68, "r²SCAN, half a hole": 531.5, "LAK, whole hole": 531.62}, "mean_energy_eV": {"r²SCAN, whole hole": 538.43, "r²SCAN, half a hole": 538.63, "LAK, whole hole": 538.4}}, "run_times": ["r²SCAN ground state, with core levels and field gradients, in VASP (162 atoms): 724 s on 16 vCPUs (AMD EPYC).", "r²SCAN single point with a core hole, and its absorption at that density, in VASP, 8 runs (162 atoms): 1,975 to 2,703 s each on 16 vCPUs (AMD EPYC, Intel Xeon).", "r²SCAN single point with half a core hole, and its absorption at that density, in VASP, 8 runs (162 atoms): 1,443 to 2,454 s each on 16 vCPUs (AMD EPYC, Intel Xeon).", "LAK single point with a core hole, and its absorption at that density, in VASP, 8 runs (162 atoms): 1,708 to 2,836 s each on 16 vCPUs (AMD EPYC, Intel Xeon).", "LAK ground state, with core levels and field gradients, in VASP (162 atoms): 1,160 s on 16 vCPUs (Intel Xeon)."]}